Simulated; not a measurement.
{"formula": "BiGaAlSe4", "space_group": "P4/nnc", "property": "phonon spectrum", "method": {"name": "harmonic phonons by finite displacements in r²SCAN+rVV10", "program": "The DFT code for the forces and phonopy 4.13 for the interpolation, with our own scripts for the force constants and sums", "known_error": "In our tests of r²SCAN on insulators without moments, the highest optical frequency at Γ, without any longitudinal shift, was typically 1.3% from the measured one (91 crystals) and the entropy at 298 K 1.2% (62), with nine in ten within about 6 and 4%, but one soft polar mode was 30% too low."}, "notes": ["The force constants are from frozen waves at 6 distinct wavevectors, on a superlattice that is at least 15 Å across.", "The LO–TO splitting is from Born charges and ε∞ found by perturbation theory with r²SCAN.", "The optical frequencies at Γ are without the shift of the longitudinal modes.", "The sums over the modes are given whether or not the crystal survives to each temperature, and leave out anharmonicity and thermal expansion.", "An instability between the calculated wavevectors could be missed, as could a weak one to a uniform strain.", "The Debye temperature is that of a Debye spectrum with the same mean frequency, and can lie far from the usual one, which rests on the sound waves.", "The dispersion's lines are in the reciprocal axes of the conventional cell, and run from Γ up to the wave that doubles the primitive cell. A point with * is interpolated, which is least sure for the lowest branches, and can make a real mode imaginary. At ζ = 0 the longitudinal modes have their shift for that direction.", "The vibrations are calculated without spin–orbit coupling, which can shift them with such heavy atoms.", "The remaining notes are on the crystal's structure and ground state.", "Without spin–orbit coupling, the gap in r²SCAN+rVV10 of a compound of Pb, Bi or Po can be far wider than the real one, as it is in PbTe and Bi₂Te₃.", "With spin–orbit coupling a gap in r²SCAN+rVV10 is usually too narrow, so it needn't be nearer the real one than the gap without."], "caution": "The crystal's structure or ground state is in some doubt; see the notes after the results.", "structure": {"origin_choice": 2, "cell": {"a": 7.779, "c": 12.482}, "sites": [["Bi", "4e", 0.25, 0.25, 0.1234], ["Ga", "4c", 0.25, 0.75, 0.75], ["Al", "4d", 0.25, 0.75, 0], ["Se", "16k", 0.0768, 0.5889, 0.1245]], "relaxed_in": "r²SCAN+rVV10", "starting_structure": "a calculated one from the Open Quantum Materials Database"}, "values": {"has_imaginary_modes": false, "highest_frequency_cm-1": 420, "optical_frequencies_at_gamma_cm-1": [32, 32, 44, 46, 46, 51, 51, 56, 56, 57, 57, 57, 71, 74, 74, 83, 83, 87, 87, 91, 91, 92, 92, 94, 101, 101, 107, 107, 109, 111, 121, 122, 123, 123, 124, 124, 124, 125, 125, 127, 129, 132, 132, 133, 133, 133, 138, 166, 167, 173, 182, 198, 199, 202, 203, 211, 211, 215, 215, 222, 222, 227, 227, 232, 232, 250, 253, 267, 280, 332, 332, 336, 336, 339, 339, 345, 345, 387, 388, 401, 417], "highest_longitudinal_frequency_at_gamma_cm-1": 420, "frequencies_at_zone_boundary_cm-1": {"Z": [23, 23, 23, 23, 40, 40, 50, 50, 50, 50, 54, 54, 54, 54, 73, 73, 78, 78, 80, 80, 80, 80, 92, 92, 92, 92, 93, 93, 93, 93, 111, 111, 116, 116, 122, 122, 126, 126, 126, 126, 127, 127, 132, 132, 132, 132, 134, 134, 143, 143, 154, 154, 189, 189, 190, 190, 207, 207, 209, 209, 218, 218, 218, 218, 230, 230, 230, 230, 260, 260, 278, 278, 333, 333, 333, 333, 343, 343, 343, 343, 387, 387, 418, 418], "X": [28, 28, 38, 38, 44, 44, 48, 48, 54, 54, 55, 55, 58, 58, 58, 58, 82, 82, 82, 82, 86, 86, 87, 87, 94, 94, 96, 96, 98, 98, 112, 112, 112, 112, 117, 117, 122, 122, 124, 124, 128, 128, 131, 131, 137, 137, 142, 142, 146, 146, 167, 167, 177, 177, 199, 199, 200, 200, 209, 209, 218, 218, 223, 223, 231, 231, 233, 233, 250, 250, 268, 268, 338, 338, 339, 339, 347, 347, 352, 352, 389, 389, 393, 393], "R": [28, 28, 35, 35, 47, 47, 51, 51, 52, 52, 57, 57, 57, 57, 69, 69, 76, 76, 80, 80, 83, 83, 90, 90, 90, 90, 94, 94, 94, 94, 106, 106, 113, 113, 119, 119, 123, 123, 127, 127, 130, 130, 135, 135, 141, 141, 146, 146, 147, 147, 148, 148, 189, 189, 189, 189, 205, 205, 206, 206, 219, 219, 222, 222, 230, 230, 233, 233, 258, 258, 262, 262, 339, 339, 339, 339, 347, 347, 351, 351, 389, 389, 393, 393], "M": [42, 42, 42, 42, 46, 46, 48, 48, 52, 52, 58, 58, 59, 59, 60, 60, 80, 80, 84, 84, 86, 86, 91, 91, 92, 92, 94, 94, 97, 97, 104, 104, 110, 110, 119, 119, 120, 120, 125, 125, 132, 132, 139, 139, 141, 141, 146, 146, 147, 147, 166, 166, 176, 176, 199, 199, 200, 200, 208, 208, 219, 219, 222, 222, 233, 233, 234, 234, 249, 249, 264, 264, 340, 340, 346, 346, 347, 347, 357, 357, 384, 384, 384, 384], "A": [42, 42, 44, 44, 48, 48, 48, 48, 56, 56, 56, 56, 60, 60, 69, 69, 71, 71, 78, 78, 82, 82, 88, 88, 91, 91, 94, 94, 99, 99, 104, 104, 106, 106, 118, 118, 124, 124, 128, 128, 139, 139, 143, 143, 144, 144, 146, 146, 147, 147, 148, 148, 188, 188, 188, 188, 206, 206, 207, 207, 218, 218, 225, 225, 230, 230, 236, 236, 254, 254, 260, 260, 342, 342, 343, 343, 351, 351, 356, 356, 382, 382, 385, 385]}, "dispersion_cm-1": {"(ζ, 0, 0)": {"ζ = 0": [0, 0, 0, 32, 32, 44, 46, 46, 51, 53, 56, 56, 57, 57, 57, 71, 74, 74, 83, 87, 87, 91, 91, 92, 93, 94, 95, 101, 101, 107, 107, 109, 111, 121, 122, 123, 124, 124, 124, 125, 125, 127, 129, 132, 132, 133, 133, 133, 138, 147, 166, 167, 173, 182, 198, 199, 202, 203, 211, 211, 215, 220, 222, 222, 227, 228, 232, 232, 250, 253, 267, 280, 332, 335, 336, 339, 339, 345, 345, 353, 387, 388, 401, 417], "ζ = 1/4*": [15, 19, 29, 33, 42, 42, 49, 50, 52, 54, 54, 55, 56, 56, 57, 65, 77, 77, 84, 85, 87, 88, 91, 91, 93, 94, 95, 98, 100, 102, 109, 111, 113, 114, 116, 120, 123, 123, 123, 126, 127, 127, 130, 131, 134, 137, 138, 141, 141, 144, 167, 167, 174, 180, 198, 199, 201, 201, 210, 210, 216, 221, 221, 222, 229, 229, 232, 233, 250, 252, 267, 275, 335, 337, 340, 340, 340, 346, 347, 354, 387, 387, 396, 408], "ζ = 1/2": [28, 28, 38, 38, 44, 44, 48, 48, 54, 54, 55, 55, 58, 58, 58, 58, 82, 82, 82, 82, 86, 86, 87, 87, 94, 94, 96, 96, 98, 98, 112, 112, 112, 112, 117, 117, 122, 122, 124, 124, 128, 128, 131, 131, 137, 137, 142, 142, 146, 146, 167, 167, 177, 177, 199, 199, 200, 200, 209, 209, 218, 218, 223, 223, 231, 231, 233, 233, 250, 250, 268, 268, 338, 338, 339, 339, 347, 347, 352, 352, 389, 389, 393, 393]}, "(ζ, ζ, 0)": {"ζ = 0": [0, 0, 0, 32, 32, 44, 46, 46, 51, 53, 56, 56, 57, 57, 57, 71, 74, 74, 83, 87, 87, 91, 91, 92, 93, 94, 95, 101, 101, 107, 107, 109, 111, 121, 122, 123, 124, 124, 124, 125, 125, 127, 129, 132, 132, 133, 133, 133, 138, 147, 166, 167, 173, 182, 198, 199, 202, 203, 211, 211, 215, 220, 222, 222, 227, 228, 232, 232, 250, 253, 267, 280, 332, 335, 336, 339, 339, 345, 345, 353, 387, 388, 401, 417], "ζ = 1/4*": [26, 27, 38, 42, 43, 43, 48, 50, 53, 53, 55, 55, 55, 58, 58, 63, 79, 80, 83, 84, 85, 87, 90, 92, 93, 94, 95, 98, 98, 100, 109, 110, 113, 114, 115, 117, 119, 121, 123, 125, 126, 130, 134, 136, 138, 141, 141, 142, 142, 142, 167, 168, 174, 179, 198, 199, 200, 201, 209, 210, 218, 221, 221, 222, 230, 231, 233, 234, 250, 252, 266, 272, 336, 341, 342, 342, 343, 343, 350, 354, 385, 386, 392, 400], "ζ = 1/2": [42, 42, 42, 42, 46, 46, 48, 48, 52, 52, 58, 58, 59, 59, 60, 60, 80, 80, 84, 84, 86, 86, 91, 91, 92, 92, 94, 94, 97, 97, 104, 104, 110, 110, 119, 119, 120, 120, 125, 125, 132, 132, 139, 139, 141, 141, 146, 146, 147, 147, 166, 166, 176, 176, 199, 199, 200, 200, 208, 208, 219, 219, 222, 222, 233, 233, 234, 234, 249, 249, 264, 264, 340, 340, 346, 346, 347, 347, 357, 357, 384, 384, 384, 384]}, "(0, 0, ζ)": {"ζ = 0": [0, 0, 0, 32, 32, 44, 46, 46, 51, 51, 56, 56, 57, 57, 57, 71, 74, 74, 83, 83, 87, 87, 91, 91, 93, 93, 94, 101, 101, 107, 107, 109, 111, 121, 122, 123, 123, 124, 124, 124, 125, 125, 127, 129, 132, 132, 133, 133, 133, 138, 166, 168, 173, 182, 198, 199, 202, 203, 211, 211, 215, 215, 222, 222, 227, 227, 232, 232, 253, 267, 277, 280, 332, 332, 336, 336, 339, 339, 345, 345, 387, 388, 417, 420], "ζ = 1/4*": [12, 12, 25, 30, 30, 43, 47, 47, 52, 52, 55, 55, 55, 55, 60, 73, 76, 76, 85, 85, 86, 86, 87, 91, 91, 93, 94, 94, 98, 98, 111, 111, 112, 120, 121, 124, 124, 124, 125, 125, 125, 126, 131, 131, 131, 133, 133, 134, 134, 142, 156, 163, 181, 184, 194, 197, 203, 206, 210, 210, 216, 216, 220, 220, 228, 228, 232, 232, 255, 265, 277, 280, 332, 332, 335, 335, 341, 341, 345, 345, 387, 388, 417, 419], "ζ = 1/2": [23, 23, 23, 23, 40, 40, 50, 50, 50, 50, 54, 54, 54, 54, 73, 73, 78, 78, 80, 80, 80, 80, 92, 92, 92, 92, 93, 93, 93, 93, 111, 111, 116, 116, 122, 122, 126, 126, 126, 126, 127, 127, 132, 132, 132, 132, 134, 134, 143, 143, 154, 154, 189, 189, 190, 190, 207, 207, 209, 209, 218, 218, 218, 218, 230, 230, 230, 230, 260, 260, 278, 278, 333, 333, 333, 333, 343, 343, 343, 343, 387, 387, 418, 418]}}, "density_of_states": {"bin_width_cm-1": 25, "percent_of_modes": [1, 8, 11, 16, 10, 14, 2, 5, 9, 5, 4, 0, 0, 8, 1, 4, 1]}, "mean_frequency_cm-1": 162, "mean_frequency_by_element_cm-1": {"Bi": 74, "Ga": 177, "Al": 308, "Se": 144}, "debye_temperature_of_the_mean_frequency_K": 311, "widest_gap_cm-1": 52, "branch_groups": [{"branches": 68, "range_cm-1": [0, 236], "kinetic_energy_percent": {"Se": 65, "Bi": 18, "Ga": 13}}, {"branches": 4, "range_cm-1": [249, 280], "kinetic_energy_percent": {"Ga": 62, "Se": 35}}, {"branches": 8, "range_cm-1": [332, 357], "kinetic_energy_percent": {"Al": 75, "Se": 21}}, {"branches": 4, "range_cm-1": [382, 420], "kinetic_energy_percent": {"Al": 84, "Se": 13}}], "zero_point_energy_meV_per_atom": 30.2, "vibrational_free_energy_meV_per_atom": {"50 K": 29, "100 K": 24, "200 K": 1, "298 K": -32, "600 K": -178, "1000 K": -430}, "vibrational_entropy_J_per_K_mol_atoms": {"50 K": 5.8, "100 K": 14.8, "200 K": 28.1, "298 K": 37.2, "600 K": 54.0, "1000 K": 66.6}, "isochoric_heat_capacity_J_per_K_mol_atoms": {"50 K": 9.3, "100 K": 16.4, "200 K": 21.7, "298 K": 23.3, "600 K": 24.5, "1000 K": 24.8}, "isochoric_specific_heat_at_298_K_J_per_g_K": 0.263, "mean_on_site_force_constant_N_per_m": {"Bi": 86, "Ga": 160, "Al": 169, "Se": 122}, "rms_displacement_along_one_axis_at_298_K_Å": {"Bi": 0.115, "Ga": 0.113, "Al": 0.107, "Se": 0.11}, "rms_displacement_along_one_axis_at_0_K_Å": {"Bi": 0.037, "Ga": 0.045, "Al": 0.053, "Se": 0.045}, "rms_displacement_by_axis_at_298_K_Å": {"Bi": {"c": 0.111, "perpendicular to c": 0.117}, "Ga": {"c": 0.089, "perpendicular to c": 0.123}, "Al": {"c": 0.089, "perpendicular to c": 0.115}, "Se": {"c": 0.104, "perpendicular to c": 0.113}}}, "ground_state": {"method": "r²SCAN+rVV10", "program": "dft", "energy_above_hull_meV_per_atom": 2, "magnetic_order": "none"}, "notes_on_the_results": {"notes": ["The zone's boundary is listed only where a wave doubles the cell. The softest mode there has 44% of its kinetic energy on Se, 43% on Bi and 10% on Ga, and moves the atoms mostly perpendicular to c. Bi moves furthest.", "The remaining notes are on the crystal's structure and ground state.", "The ground state's band edges weren't searched for again with spin–orbit coupling, so its gap with that may be too wide."]}, "run_times": {"this_property": ["r²SCAN+rVV10 single point (28 atoms, 32 k-points): 73 s on 4 vCPUs (Intel Xeon).", "r²SCAN+rVV10 single point, 52 runs: from 18 s (28 atoms, 32 k-points) to 5.2 min (56 atoms, 16 k-points) on 16 vCPUs, summing to 1.9 h.", "r²SCAN DFPT permittivity and Born charges with their ground state (28 atoms, 36 k-points, further k-points of its own for the field's response): 71 s on 16 vCPUs (Intel Xeon).", "phonopy, phonon spectrum and thermal properties from given force constants (28 atoms): 4 s on 4 vCPUs (AMD EPYC).", "phonopy, phonon density of states from given force constants (28 atoms): 2 s on 4 vCPUs (AMD EPYC).", "phonopy, phonon dispersion from given force constants (28 atoms): 2 s on 4 vCPUs (AMD EPYC).", "Together these used 31 vCPU-hours."]}}